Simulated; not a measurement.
{"series": "Reduction of M(IV) with only water's ligands, at a net charge of +1, to M(II), with no proton", "what_changes": "the element M", "about": "These values are gathered from the members' own records, and the series may have further members that aren't given here. A pair of members is compared in the methods that have both. The methods disagree on it if two put it in opposite orders, each by more than any stated margin, and it's otherwise too close to tell if one is within that margin. Signs are counted likewise. A percentage is null where the mean size is within the margin. Agreement between methods doesn't show that they're right.", "quantities": [{"quantity": "standard potential against the hydrogen electrode, in V, with 12 outer waters", "methods_and_checks": ["Single points in def2-TZVPD and SMD water, with any CCSD(T) in a local approximation (DLPNO) and near its basis limit, on B3LYP-D4's structures and vibrations of the lowest forms that a learned potential proposed, at 25 °C. Any CCSD(T) has ωB97M-V's outer waters. All methods share their arrangements, which scatter by about 6 kJ/mol a solute, so small differences between members may be chance. Against 76 potentials that were measured, or follow from measured constants, ωB97M-V's values with 12 outer waters were 0.20 V off on average (34% of their mean size), with a mean error of +0.12. The other methods' average misses were: PBE0-D3(BJ) 0.19, r²SCAN-D4 0.31, CCSD(T) 0.08 (on 12). Between like-charged cases that differ only in the ion or the ligand, the 104 changes were off by 35% of their measured mean size, and 96% of the 83 of 0.2 V or more had the right sign. Within one oxidation state, the 46 changes were off by 14% of their measured mean size, and 100% of the 35 of 0.2 V or more had the right sign. The check of ωB97M-V, whose marks were 0.3 V, 50% and 85%, was passed."], "members": [{"member": "Ge", "note": "[Ge(OH)₃(H₂O)₂]⁺ + 2 e⁻ ⇌ [Ge(OH)₃]⁻ + 2 H₂O.", "ωB97M-V": -0.5, "PBE0-D3(BJ)": -0.4, "r²SCAN-D4": -0.51, "CCSD(T)": -0.46}, {"member": "Pd", "note": "[Pd(OH)₃(H₂O)₃]⁺ + 2 e⁻ ⇌ [Pd(OH)₃(H₂O)]⁻ + 2 H₂O.", "ωB97M-V": 1.24, "PBE0-D3(BJ)": 1.24, "r²SCAN-D4": 0.84, "CCSD(T)": 1.11}, {"member": "Sn", "note": "[Sn(OH)₃(H₂O)₃]⁺ + 2 e⁻ ⇌ [Sn(OH)₃]⁻ + 3 H₂O. Its record lists a doubt.", "ωB97M-V": -0.28, "PBE0-D3(BJ)": -0.09, "r²SCAN-D4": -0.23, "CCSD(T)": -0.3}, {"member": "Pt", "note": "[Pt(OH)₃(H₂O)₃]⁺ + 2 e⁻ ⇌ [Pt(OH)₃(H₂O)]⁻ + 2 H₂O.", "ωB97M-V": 0.55, "PBE0-D3(BJ)": 0.6, "r²SCAN-D4": 0.38, "CCSD(T)": 0.51}], "agreement": {"margin": 0.05, "all methods": {"on_each_member's_sign": {"agree": 4, "disagree": 0}, "on_each_pair's_order": {"agree": 6, "disagree": 0}}, "PBE0-D3(BJ) against ωB97M-V": {"on_each_member's_sign": {"agree": 4, "disagree": 0}, "on_each_pair's_order": {"agree": 6, "disagree": 0}, "mean_difference": 0.085, "mean_absolute_difference_as_percent_of_the_mean_size": 13.2, "mean_absolute_difference_in_changes_between_members_as_percent_of_their_mean_size": 10.2}, "r²SCAN-D4 against ωB97M-V": {"on_each_member's_sign": {"agree": 4, "disagree": 0}, "on_each_pair's_order": {"agree": 6, "disagree": 0}, "mean_difference": -0.133, "mean_absolute_difference_as_percent_of_the_mean_size": 24.5, "mean_absolute_difference_in_changes_between_members_as_percent_of_their_mean_size": 25.0}, "CCSD(T) against ωB97M-V": {"on_each_member's_sign": {"agree": 4, "disagree": 0}, "on_each_pair's_order": {"agree": 6, "disagree": 0}, "mean_difference": -0.0375, "mean_absolute_difference_as_percent_of_the_mean_size": 8.9, "mean_absolute_difference_in_changes_between_members_as_percent_of_their_mean_size": 8.8}}}, {"quantity": "standard potential against the hydrogen electrode, in V, with no outer waters", "methods_and_checks": ["Single points in def2-TZVPD and SMD water, with any CCSD(T) in a local approximation (DLPNO) and near its basis limit, on B3LYP-D4's structures and vibrations of the lowest forms that a learned potential proposed, at 25 °C. Each species' form was chosen by ωB97M-V, allowing for outer waters, and so needn't be its lowest without them, or in another method. Against 76 potentials that were measured, or follow from measured constants, ωB97M-V's values with no outer waters were 0.47 V off on average (83% of their mean size), with a mean error of +0.43. The other methods' average misses were: PBE0-D3(BJ) 0.36, r²SCAN-D4 0.27, LC-ωPBE-D3(BJ) 0.44, CCSD(T) 0.29 (on 12). Between like-charged cases that differ only in the ion or the ligand, the 104 changes were off by 29% of their measured mean size, and 99% of the 83 of 0.2 V or more had the right sign. Within one oxidation state, the 46 changes were off by 18% of their measured mean size, and 100% of the 35 of 0.2 V or more had the right sign. The check of ωB97M-V, whose marks were 0.3 V, 50% and 85%, was missed."], "members": [{"member": "Ge", "note": "[Ge(OH)₃(H₂O)₂]⁺ + 2 e⁻ ⇌ [Ge(OH)₃]⁻ + 2 H₂O.", "ωB97M-V": -0.11, "PBE0-D3(BJ)": -0.24, "r²SCAN-D4": -0.29, "LC-ωPBE-D3(BJ)": -0.34, "CCSD(T)": -0.18}, {"member": "Pd", "note": "[Pd(OH)₃(H₂O)₃]⁺ + 2 e⁻ ⇌ [Pd(OH)₃(H₂O)]⁻ + 2 H₂O.", "ωB97M-V": 1.36, "PBE0-D3(BJ)": 1.11, "r²SCAN-D4": 0.78, "LC-ωPBE-D3(BJ)": 1.26, "CCSD(T)": 1.14}, {"member": "Sn", "note": "[Sn(OH)₃(H₂O)₃]⁺ + 2 e⁻ ⇌ [Sn(OH)₃]⁻ + 3 H₂O. Its record lists a doubt.", "ωB97M-V": 0.15, "PBE0-D3(BJ)": 0.06, "r²SCAN-D4": -0.03, "LC-ωPBE-D3(BJ)": -0.08, "CCSD(T)": 0.03}, {"member": "Pt", "note": "[Pt(OH)₃(H₂O)₃]⁺ + 2 e⁻ ⇌ [Pt(OH)₃(H₂O)]⁻ + 2 H₂O.", "ωB97M-V": 0.82, "PBE0-D3(BJ)": 0.63, "r²SCAN-D4": 0.44, "LC-ωPBE-D3(BJ)": 0.64, "CCSD(T)": 0.68}], "agreement": {"margin": 0.05, "all methods": {"on_each_member's_sign": {"agree": 3, "disagree": 1}, "on_each_pair's_order": {"agree": 6, "disagree": 0}}, "PBE0-D3(BJ) against ωB97M-V": {"on_each_member's_sign": {"agree": 4, "disagree": 0}, "on_each_pair's_order": {"agree": 6, "disagree": 0}, "mean_difference": -0.165, "mean_absolute_difference_as_percent_of_the_mean_size": 27.0, "mean_absolute_difference_in_changes_between_members_as_percent_of_their_mean_size": 10.6}, "r²SCAN-D4 against ωB97M-V": {"on_each_member's_sign": {"agree": 3, "disagree": 0, "too_close_to_tell": 1}, "on_each_pair's_order": {"agree": 6, "disagree": 0}, "mean_difference": -0.33, "mean_absolute_difference_as_percent_of_the_mean_size": 54.1, "mean_absolute_difference_in_changes_between_members_as_percent_of_their_mean_size": 27.6}, "LC-ωPBE-D3(BJ) against ωB97M-V": {"on_each_member's_sign": {"agree": 3, "disagree": 1}, "on_each_pair's_order": {"agree": 6, "disagree": 0}, "mean_difference": -0.185, "mean_absolute_difference_as_percent_of_the_mean_size": 30.3, "mean_absolute_difference_in_changes_between_members_as_percent_of_their_mean_size": 8.7}, "CCSD(T) against ωB97M-V": {"on_each_member's_sign": {"agree": 3, "disagree": 0, "too_close_to_tell": 1}, "on_each_pair's_order": {"agree": 6, "disagree": 0}, "mean_difference": -0.138, "mean_absolute_difference_as_percent_of_the_mean_size": 22.5, "mean_absolute_difference_in_changes_between_members_as_percent_of_their_mean_size": 9.3}}}]}